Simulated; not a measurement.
{"formula": "Co9Te16", "space_group": "P2/m", "property": "magnetic ground state among collinear orders", "method": {"name": "r²SCAN", "program": "dft", "known_error": "On metals of V to Ni other than oxides and halides in our tests, it told rightly whether a magnet has a net moment or is an antiferromagnet in 82 of 96, made strong magnets' net moments 14% too large on average, and gave moments to 13 of 22 that have no magnetic order. Its competing phases and elements may have used any of our builds. Put on one zero, their energies agreed within 0.13 meV per atom in nine of ten, but about one magnetic run in fifty ended in another state."}, "notes": ["The moments are spins alone, and a site's is that within a sphere whose radius is about 0.4 of its atom's shortest bond.", "A label such as Co1 counts that element's sites, in the structure's order.", "The values with spin–orbit coupling rest on a further run, with no atom moved and the spins started along c. All the others leave it out.", "Plain r²SCAN's moments in the antiferromagnetic metals that we tested were about right where the measured ones are large, but 1 to 2 μB too high where those are about 2 μB or less. Plain r²SCAN also gives moments, small or large, to many metals that have no magnetic order.", "r²SCAN puts the magnetic metals Cr, Fe and Co too low in energy beside many of their compounds, so this crystal's energy above the hull may be too high."], "caution": "Some of these results are doubtful; see the notes after them.", "structure": {"cell": {"a": 8.628, "b": 7.631, "c": 8.605, "beta": 99.7}, "sites": [["Co", "1a", 0, 0, 0], ["Co", "2j", 0.5, 0.2453, 0], ["Co", "2k", 0, 0.2535, 0.5], ["Co", "2m", 0.2465, 0, 0.2452], ["Co", "2n", 0.2424, 0.5, 0.2463], ["Te", "2m", 0.0357, 0, 0.6971], ["Te", "2m", 0.4679, 0, 0.7985], ["Te", "2n", 0.0372, 0.5, 0.7002], ["Te", "2n", 0.4708, 0.5, 0.8005], ["Te", "4o", 0.2171, 0.2522, 0.0462], ["Te", "4o", 0.2815, 0.2514, 0.4455]], "relaxed_in": "r²SCAN", "starting_structure": "a guess, made by putting other elements into another crystal's structure, and relaxing or resizing it with learned potentials"}, "values": {"magnetic_order": "antiferromagnetic", "kind_of_order_is_decided_in_this_method": true, "net_moment_μB_per_formula_unit": 0.0, "site_moments_μB": {"Co1": [1.77, -1.77], "Co3": [0.15, -0.15], "Co5": [0.12, -0.12]}, "with_spin_orbit": {"sizes_of_spin_moments_μB": {"Co": {"from": 0.0, "to": 1.8}}}, "without_it_on_the_same_k_points": {"sizes_of_spin_moments_μB": {"Co": {"from": 0.0, "to": 1.77}}}, "list_of_orders": [{"order": "the ground state's order (spins opposed in none of the Co1–Co1 pairs at 7.63 Å, none at 8.61 Å and all at 8.63 Å)", "energy_meV_per_magnetic_atom": -5.2}, {"order": "parallel spins", "energy_meV_per_magnetic_atom": 0}, {"order": "spins opposed in all of the Co1–Co1 pairs at 7.63 Å, none at 8.61 Å and none at 8.63 Å", "energy_meV_per_magnetic_atom": 5.0}, {"order": "spins opposed in all of the Co1–Co1 pairs at 7.63 Å, none at 8.61 Å and all at 8.63 Å", "energy_meV_per_magnetic_atom": 9.9}]}, "ground_state": {"method": "r²SCAN", "program": "dft", "energy_above_hull_meV_per_atom": 17}, "notes_on_the_results": {"notes": ["By their coarse meshes of k-points, the list's energies can be several meV off.", "Spins are parallel out to 8.61 Å, and opposed in all of the Co1–Co1 pairs at 8.63 Å and in all at 11.11 Å. That leaves out the Co atoms with smaller moments. The spins form alternating (100) layers, 8.5 Å apart. With its spins parallel, the net moment is 2.18 μB per formula unit, which counts the spin outside the spheres too.", "This is the lowest state found from 20 collinear starts. The list's distances and energies, per magnetic atom, are from rougher runs with fewer k-points, on the structure relaxed from parallel spins. With the full k-points, and relaxed only where that promised a gain, this state lies 6.0 meV per magnetic atom below parallel spins. Relaxing this order promised next to no gain, so its structure is the one to which the parallel start relaxed. The list leaves out further states, from +14.6 up. The atoms that count as magnetic here are 1/9 of the Co."]}}